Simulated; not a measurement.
{"formula": "Bi2Ge2Te5", "space_group": "P-3m1", "property": "orbital make-up of the electronic states", "method": {"name": "r²SCAN+rVV10, with Löwdin's projections of the states", "program": "our DFT code", "known_error": "In our tests on 61 crystals, our DFT code and VASP agreed within 0.05 eV on a centre and 1 point on a share nine times in ten, but another choice of orbitals often changes a share by 10 to 60% of itself, and typically moves a centre by 0.1 eV, or by 0.3 for an early metal's d and 0.7 for a metal's p."}, "notes": ["Our DFT code projects the states on free atoms' orbitals, made orthogonal by Löwdin's method, and our own script averages over energy, so counts and shares are approximate.", "A shell's centre is the mean energy of the middle 80% of its filled states, over all its element's atoms, and its marks are the means around their 10% and 90% points. Its count includes its share of the bonds, so a formally empty shell has one too.", "Energies are from the valence-band top, and states are counted down to −17 eV. A shell may have gaps between its marks, so its centre is a mean and needn't be a level. Weight in a distant band can pull a mark far out, and the centre too.", "The shares of the highest filled and the lowest empty state are means over any states that are degenerate with them. Those within 0.3 eV can differ, since a flatter band nearby can outweigh that state.", "The rest of the states lies in shells that aren't named, such as most elements' outer s, or in no orbital, as between the atoms.", "These states are calculated without spin–orbit coupling, which would split Bi 6p and Te 5p, and could mix or swap the make-up of the band edges.", "The remaining notes are on the crystal's structure and ground state.", "Without spin–orbit coupling, the gap in r²SCAN+rVV10 of a compound of Pb, Bi or Po can be far wider than the real one, as it is in PbTe and Bi₂Te₃.", "With spin–orbit coupling a gap in r²SCAN+rVV10 is usually too narrow, so it needn't be nearer the real one than the gap without."], "values": {"filled_shells": {"Bi 6s": {"electrons_per_atom": 2.0, "centre_eV": -10.99, "lower_mark_eV": -13.1, "upper_mark_eV": -4.9}, "Bi 6p": {"electrons_per_atom": 2.6, "centre_eV": null, "lower_mark_eV": null, "upper_mark_eV": -1.8}, "Ge 4s": {"electrons_per_atom": 1.9, "centre_eV": -7.25, "lower_mark_eV": -10.9, "upper_mark_eV": -1.1}, "Ge 4p": {"electrons_per_atom": 2.1, "centre_eV": null, "lower_mark_eV": null, "upper_mark_eV": -1.5}, "Te 5s": {"electrons_per_atom": 1.8, "centre_eV": -11.02, "lower_mark_eV": -12.6, "upper_mark_eV": -7.1}, "Te 5p": {"electrons_per_atom": 4.3, "centre_eV": -2.54, "lower_mark_eV": -5.8, "upper_mark_eV": -0.7}}, "shares_within_0.3_eV_of_the_valence_band_top_percent": {"Te 5p": 74, "Ge 4s": 14, "Bi 6s": 3, "Bi 6p": 3, "Ge 4p": 2, "Te 5s": 1, "the rest": 2}, "shares_within_0.3_eV_of_the_conduction_band_bottom_percent": {"Ge 4p": 43, "Bi 6p": 30, "Te 5p": 16, "Te 5s": 5, "Bi 6s": 1, "the rest": 4}, "shares_of_the_highest_filled_state_percent": {"Te 5p": 77, "Bi 6s": 10, "Ge 4s": 9, "the rest": 3}, "shares_of_the_lowest_empty_state_percent": {"Ge 4p": 47, "Bi 6p": 35, "Te 5p": 8, "Te 5s": 6, "the rest": 3}}, "structure": {"cell": {"a": 4.303, "c": 17.429}, "sites": [["Bi", "2c", 0, 0, 0.3124], ["Ge", "2d", "1/3", "2/3", 0.0966], ["Te", "1a", 0, 0, 0], ["Te", "2d", "1/3", "2/3", 0.4133], ["Te", "2d", "1/3", "2/3", 0.8087]], "relaxed_in": "r²SCAN+rVV10", "starting_structure": "a calculated one from the Materials Project"}, "ground_state": {"method": "r²SCAN+rVV10", "program": "our DFT code", "energy_above_hull_meV_per_atom": 35, "magnetic_order": "none"}, "notes_on_the_results": {"notes": ["Part of Bi 6p lies far down, among the s bands, which pull its lower mark down to −9.2 eV, and can pull its centre too, which comes out at −3.73 eV, so neither is given as a value.", "Part of Ge 4p lies far down, among the s bands, which pull its lower mark down to −10.4 eV, and can pull its centre too, which comes out at −3.73 eV, so neither is given as a value."]}, "run_times": {"this_property": ["Our DFT code, r²SCAN+rVV10 single point with density of states (9 atoms, 192 k-points, 900-point k-mesh for the density of states): 24 s on 16 vCPUs (AMD EPYC)."]}}